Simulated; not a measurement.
{"formula": "EuIrSn2", "space_group": "Cmcm", "property": "orbital make-up of the electronic states", "method": {"name": "r²SCAN, with Löwdin's projections of the states", "program": "our DFT code", "known_error": "In our tests on 61 crystals, our DFT code and VASP agreed within 0.05 eV on a centre and 1 point on a share nine times in ten, but another choice of orbitals often changes a share by 10 to 60% of itself, and typically moves a centre by 0.1 eV, or by 0.3 for an early metal's d and 0.7 for a metal's p."}, "notes": ["Our DFT code projects the states on free atoms' orbitals, made orthogonal by Löwdin's method, and our own script averages over energy, so counts and shares are approximate.", "A shell's centre is the mean energy of the middle 80% of its filled states, over all its element's atoms, and its marks are the means around their 10% and 90% points. Its count includes its share of the bonds, so a formally empty shell has one too.", "Energies are from the Fermi level, and states are counted down to −12 eV, or −17 for Eu 5d, Sn 5s and Sn 5p. A shell may have gaps between its marks, so its centre is a mean and needn't be a level. Weight in a distant band can pull a mark far out, and the centre too.", "Densities of states are of both spins, and are converged to about 5%, except beside narrow peaks and in dips. Those at the Fermi level are averaged over about 0.1 eV, so beside a steep edge they take in its tail.", "The rest of the states lies in shells that aren't named, such as most elements' outer s, or in no orbital, as between the atoms. Most metals' empty p shells aren't projected on, so their neighbours' counts and shares take in part of that weight.", "The d shell of Eu is wide enough to take in part of the neighbours' states, so its weight in the filled states and at the Fermi level can be too high.", "These states are calculated without spin–orbit coupling, which would split Eu 4f, Ir 5d and Sn 5p.", "The remaining notes are on the crystal's structure and ground state.", "r²SCAN puts Eu's filled 4f levels too high, which narrows the gap of a compound of divalent Eu or closes it, and its volume can be 5% too small.", "r²SCAN can choose the wrong magnetic order in a metal."], "caution": "The crystal's structure or ground state is in some doubt; see the notes after the results.", "values": {"filled_shells": {"Eu 5d": {"electrons_per_atom": 1.8, "centre_eV": -3.25, "lower_mark_eV": -8.3, "upper_mark_eV": -0.4}, "Eu 4f": {"electrons_per_atom": 6.8, "centre_eV": -0.33, "lower_mark_eV": -0.5, "upper_mark_eV": -0.2}, "Ir 5d": {"electrons_per_atom": 8.2, "centre_eV": -2.65, "lower_mark_eV": -4.6, "upper_mark_eV": -1.1}, "Sn 5s": {"electrons_per_atom": 1.3, "centre_eV": -7.78, "lower_mark_eV": -10.0, "upper_mark_eV": -3.2}, "Sn 5p": {"electrons_per_atom": 2.6, "centre_eV": -3.22, "lower_mark_eV": -6.8, "upper_mark_eV": -0.7}}, "states_at_the_fermi_level_per_eV_per_atom": 0.54, "mean_states_per_eV_per_atom_in_ranges_from_the_fermi_level": {"−1.5 to 0 eV": 1.66, "−0.3 to 0 eV": 2.31, "0 to 0.3 eV": 0.43, "0 to 1.5 eV": 0.37}, "shares_at_the_fermi_level_percent": {"Eu 4f": 38, "Sn 5p": 21, "Ir 5d": 17, "Eu 5d": 15, "Sn 5s": 4, "the rest": 4}, "states_at_the_fermi_level_per_eV_per_atom_of_its_element": {"Eu 5d": 0.33, "Eu 4f": 0.83, "Ir 5d": 0.37, "Sn 5s": 0.04, "Sn 5p": 0.23}}, "structure": {"cell": {"a": 4.382, "b": 11.238, "c": 7.523}, "sites": [["Eu", "4c", 0, 0.065, 0.25], ["Ir", "4c", 0, 0.7884, 0.25], ["Sn", "8f", 0, 0.3513, 0.0481]], "relaxed_in": "r²SCAN", "starting_structure": "a calculated one from the Materials Project"}, "ground_state": {"method": "r²SCAN", "program": "our DFT code", "energy_above_hull_meV_per_atom": 0, "magnetic_order": "antiferromagnetic", "kind_of_order_is_decided_in_this_method": false}, "notes_on_the_results": {"notes": ["Within 1.5 eV of the Fermi level the density of states, per eV and atom and averaged over about 0.1 eV, is highest (6.86) at −0.35 eV. It stays above half of that from −0.42 to −0.23 eV. Within 1.5 eV of the Fermi level it is lowest (0.31) at +0.75 eV.", "The remaining notes are on the crystal's structure and ground state.", "The magnetic order is undecided, since the lowest states are too close to rank with confidence.", "Spin–orbit coupling takes the ground state's density of states at the Fermi level from 0.54 to 0.75 per eV per atom. So large a change may come from a sharp peak, and is then unreliable."]}, "run_times": {"this_property": ["Our DFT code, r²SCAN single point with density of states (16 atoms, 160 k-points, 810-point k-mesh for the density of states, spin-polarised): 84 s on 16 vCPUs (AMD EPYC)."]}}